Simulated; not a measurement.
{"formula": "Ta32N3", "space_group": "P2/m", "property": "electric field gradients and quadrupole couplings", "method": {"name": "r²SCAN", "program": "dft", "known_error": "In our tests on 74 crystals, 83 quadrupole couplings of various elements lay typically 10% from the measured ones, and within 25% four times in five, though small ones can be far off."}, "notes": ["The gradients are for atoms at rest. Vzz is the tensor's principal value of largest size. A coupling is the size of eQVzz/h, for the isotope's tabulated quadrupole moment Q (Stone, IAEA, INDC(NDS)-0833, 2021). A site's number counts its element's sites in the structure's order.", "Spin–orbit coupling is left out, which can move the gradients at and beside Ta. In our tests it moved some heavy elements' by next to nothing, and Bi's in Bi₂Se₃ by over half."], "caution": "Some of these results are doubtful; see the notes after them.", "structure": {"cell": {"a": 9.562, "b": 3.248, "c": 19.118, "beta": 90.67}, "sites": [["Ta", "2m", 0.109, 0, 0.813], ["Ta", "2m", 0.1175, 0, 0.3164], ["Ta", "2m", 0.1286, 0, 0.565], ["Ta", "2m", 0.1537, 0, 0.0763], ["Ta", "2m", 0.3684, 0, 0.9427], ["Ta", "2m", 0.3728, 0, 0.4442], ["Ta", "2m", 0.3789, 0, 0.6911], ["Ta", "2m", 0.3899, 0, 0.1931], ["Ta", "2n", 0.1122, 0.5, 0.942], ["Ta", "2n", 0.1203, 0.5, 0.4411], ["Ta", "2n", 0.1238, 0.5, 0.6877], ["Ta", "2n", 0.1336, 0.5, 0.1939], ["Ta", "2n", 0.3428, 0.5, 0.8248], ["Ta", "2n", 0.3558, 0.5, 0.3262], ["Ta", "2n", 0.375, 0.5, 0.5638], ["Ta", "2n", 0.3881, 0.5, 0.065], ["N", "1a", 0, 0, 0], ["N", "2n", 0.4938, 0.5, 0.7494]], "relaxed_in": "r²SCAN", "starting_structure": "a guess, made by putting other elements into another crystal's structure, and relaxing or resizing it with learned potentials"}, "values": {"sites": {"Ta1": {"Vzz_1e21_V_per_m2": 15.6, "asymmetry": 0.12, "isotope": "181Ta", "quadrupole_coupling_size_MHz": 1194, "highest_NQR_line_MHz": 255}, "Ta2": {"Vzz_1e21_V_per_m2": 10.5, "asymmetry": 0.23, "isotope": "181Ta", "quadrupole_coupling_size_MHz": 802, "highest_NQR_line_MHz": 171}, "Ta3": {"Vzz_1e21_V_per_m2": 4.67, "asymmetry": 0.24, "isotope": "181Ta", "quadrupole_coupling_size_MHz": 358, "highest_NQR_line_MHz": 76.2}, "Ta4": {"Vzz_1e21_V_per_m2": -24.8, "asymmetry": 0.33, "isotope": "181Ta", "quadrupole_coupling_size_MHz": 1900, "highest_NQR_line_MHz": 403}, "Ta5": {"Vzz_1e21_V_per_m2": 14.4, "asymmetry": 0.07, "isotope": "181Ta", "quadrupole_coupling_size_MHz": 1107, "highest_NQR_line_MHz": 237}, "Ta6": {"Vzz_1e21_V_per_m2": 12.0, "asymmetry": 0.21, "isotope": "181Ta", "quadrupole_coupling_size_MHz": 918, "highest_NQR_line_MHz": 196}, "Ta7": {"Vzz_1e21_V_per_m2": null}, "Ta8": {"Vzz_1e21_V_per_m2": -5.17, "asymmetry": 0.61, "isotope": "181Ta", "quadrupole_coupling_size_MHz": 396, "highest_NQR_line_MHz": 81.6}, "Ta9": {"Vzz_1e21_V_per_m2": -4.15, "asymmetry": 0.88, "isotope": "181Ta", "quadrupole_coupling_size_MHz": 318, "highest_NQR_line_MHz": 62.6}, "Ta10": {"Vzz_1e21_V_per_m2": null}, "Ta11": {"Vzz_1e21_V_per_m2": 5.01, "asymmetry": 0.1, "isotope": "181Ta", "quadrupole_coupling_size_MHz": 384, "highest_NQR_line_MHz": 82.2}, "Ta12": {"Vzz_1e21_V_per_m2": 14.8, "asymmetry": 0.2, "isotope": "181Ta", "quadrupole_coupling_size_MHz": 1138, "highest_NQR_line_MHz": 243}, "Ta13": {"Vzz_1e21_V_per_m2": -25.8, "asymmetry": 0.26, "isotope": "181Ta", "quadrupole_coupling_size_MHz": 1980, "highest_NQR_line_MHz": 421}, "Ta14": {"Vzz_1e21_V_per_m2": -26.5, "asymmetry": 0.2, "isotope": "181Ta", "quadrupole_coupling_size_MHz": 2034, "highest_NQR_line_MHz": 434}, "Ta15": {"Vzz_1e21_V_per_m2": 3.71, "asymmetry": 0.72, "isotope": "181Ta", "quadrupole_coupling_size_MHz": 284, "highest_NQR_line_MHz": 57.6}, "Ta16": {"Vzz_1e21_V_per_m2": 16.0, "asymmetry": 0.09, "isotope": "181Ta", "quadrupole_coupling_size_MHz": 1230, "highest_NQR_line_MHz": 263}, "N1": {"Vzz_1e21_V_per_m2": -3.31, "asymmetry": 0.25, "Vzz_axis": "towards a neighbouring Ta", "isotope": "14N", "quadrupole_coupling_size_MHz": 1.64, "highest_NQR_line_MHz": 1.33}, "N2": {"Vzz_1e21_V_per_m2": -3.42, "asymmetry": 0.29, "Vzz_axis": "towards a neighbouring Ta", "isotope": "14N", "quadrupole_coupling_size_MHz": 1.69, "highest_NQR_line_MHz": 1.39}}}, "ground_state": {"method": "r²SCAN", "program": "dft", "energy_above_hull_meV_per_atom": 17, "magnetic_order": "none"}, "notes_on_the_results": {"notes": ["In 10²¹ V/m², Vzz comes out as −0.42 (asymmetry 0.73) at Ta7 and −1.91 (asymmetry 0.76) at Ta10. That isn't given as a value, since it changes much with the k-points.", "By Löwdin's projections, N1's p orbital along the axis of Vzz holds 1.44 electrons, and the two across it 1.36 each on average; N2's p orbital along the axis of Vzz holds 1.44 electrons, and the two across it 1.36 each on average. These counts move charge from anions to cations, so they compare only between sites with like neighbours, and to about 0.03 electron. In our tests an imbalance of under 0.2 electron followed the gradient poorly.", "At Ta1, Ta2, Ta3, Ta4, Ta5, Ta6, Ta8, Ta9, Ta11, Ta12, Ta13, Ta14, Ta15 and Ta16, a coarser mesh of k-points may change the gradient by up to a quarter, or by 0.04 × 10²¹ V/m² where it is small.", "Where the asymmetry is near 1, Vzz's sign and axis say little."]}, "run_times": {"this_property": ["r²SCAN single point with electric field gradients, 2 runs (35 atoms): 35 s (108 k-points) and 49 s (160 k-points) on 16 vCPUs (AMD EPYC).", "r²SCAN single point (35 atoms, 144 k-points): 78 s on 16 vCPUs (AMD EPYC).", "Together these used 43 vCPU-minutes."]}}